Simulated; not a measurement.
{"series": "Core levels after adsorption of the compounds MF3 on β-Si₃N₄(0001) with 6.0 NH₂ and 6.0 NH per nm²", "what_changes": "the central atom M", "about": "These values are gathered from the members' own records, and the series may have further members that aren't given here. A pair of members is compared in the methods that have both. The methods disagree on it if two put it in opposite orders, each by more than any stated margin, and it's otherwise too close to tell if one is within that margin. Signs are counted likewise. A percentage is null where the mean size is within the margin. Agreement between methods doesn't show that they're right.", "quantities": [{"quantity": "shift of the named atom's line from the free molecule's, in eV", "methods_and_checks": ["Plane-wave PAW DFT in VASP 6.6.1, as the difference of total energies with and without a core hole, corrected on a surface for the hole's periodic images. Each functional takes the same structure, which r²SCAN+rVV10 in our DFT code relaxed, mostly from a learned potential's proposal. Each element's binding energies are tied to one measured line, so the functionals' agreement on their size shows little, and it's their changes between members that test them. The runs have a frozen core, and on our test molecules r²SCAN's 2p shifts of Al, Si, P and S were on average 6 to 7% larger than all-electron PySCF's, by up to 0.6 eV, and some metals' were off by as large a share or more. A small shift whose initial- and final-state parts nearly cancel can be off by a larger one. A member with unlike atoms of an element gives the sort that its note names. Unless the quantity names an element, that atom can be of another element from one member to the next, as the one that binds comes first. Outside metals each face has its own zero, its vacuum level, so a change of binding energy between faces includes that of their potentials, and spectra wouldn't show it as it stands. Members can differ in their site and coverage, and their own records have the known errors."], "members": [{"member": "BF3", "note": "1s of B in BF3, bonded to 3 F, and to N of the surface; counted from free BF3's B bonded to 3 F; its sort is unchecked against measurements", "r²SCAN": -5.26, "HSE06": -5.34, "PBEsol": -5.19}, {"member": "ClF3", "note": "2p3/2 of Cl in ClF3, bonded to 3 F, and to N of the surface; counted from free ClF3's Cl bonded to 3 F; its own record has a doubt; its sort is unchecked against measurements. Its energy was slow to settle, probably as electrons drifted into a level that the hole pulls down, so every functional's value may include some or all of that transfer. Its values, but for PBEsol's, are from a second start, which stops sooner, with less transfer of electrons, and where a transfer is real the first may be the better.", "r²SCAN": -5.64, "HSE06": -5.44, "PBEsol": -5.68}], "agreement": {"margin": 0.1, "all methods": {"on_each_member's_sign": {"agree": 2, "disagree": 0}, "on_each_pair's_order": {"agree": 0, "disagree": 0, "too_close_to_tell": 1}}, "HSE06 against r²SCAN": {"on_each_member's_sign": {"agree": 2, "disagree": 0}, "on_each_pair's_order": {"agree": 0, "disagree": 0, "too_close_to_tell": 1}, "mean_difference": 0.06, "mean_absolute_difference_as_percent_of_the_mean_size": 2.6, "mean_absolute_difference_in_changes_between_members_as_percent_of_their_mean_size": 73.7}, "PBEsol against r²SCAN": {"on_each_member's_sign": {"agree": 2, "disagree": 0}, "on_each_pair's_order": {"agree": 1, "disagree": 0}, "mean_difference": 0.015, "mean_absolute_difference_as_percent_of_the_mean_size": 1.0, "mean_absolute_difference_in_changes_between_members_as_percent_of_their_mean_size": 28.9}}}, {"quantity": "F 1s binding energy from the clean face's vacuum level, in eV", "methods_and_checks": ["Plane-wave PAW DFT in VASP 6.6.1, as the difference of total energies with and without a core hole, corrected on a surface for the hole's periodic images. Each functional takes the same structure, which r²SCAN+rVV10 in our DFT code relaxed, mostly from a learned potential's proposal. Each element's binding energies are tied to one measured line, so the functionals' agreement on their size shows little, and it's their changes between members that test them. The runs have a frozen core, and on our test molecules r²SCAN's 2p shifts of Al, Si, P and S were on average 6 to 7% larger than all-electron PySCF's, by up to 0.6 eV, and some metals' were off by as large a share or more. A small shift whose initial- and final-state parts nearly cancel can be off by a larger one. A member with unlike atoms of an element gives the sort that its note names. Unless the quantity names an element, that atom can be of another element from one member to the next, as the one that binds comes first. Outside metals each face has its own zero, its vacuum level, so a change of binding energy between faces includes that of their potentials, and spectra wouldn't show it as it stands. Members can differ in their site and coverage, and their own records have the known errors."], "members": [{"member": "BF3", "note": "1s of F in BF3, bonded to B; its sort is unchecked against measurements", "r²SCAN": 689.77, "HSE06": 689.69, "PBEsol": 689.74}, {"member": "ClF3", "note": "1s of F in ClF3, bonded to Cl; its own record has a doubt; its sort is unchecked against measurements. Its energy was slow to settle, probably as electrons drifted into a level that the hole pulls down, so every functional's value may include some or all of that transfer.", "r²SCAN": 688.01, "HSE06": 687.9, "PBEsol": 688.07}], "agreement": {"margin": 0.1, "all methods": {"on_each_member's_sign": {"agree": 2, "disagree": 0}, "on_each_pair's_order": {"agree": 1, "disagree": 0}}, "HSE06 against r²SCAN": {"on_each_member's_sign": {"agree": 2, "disagree": 0}, "on_each_pair's_order": {"agree": 1, "disagree": 0}, "mean_difference": -0.095, "mean_absolute_difference_as_percent_of_the_mean_size": 0.0, "mean_absolute_difference_in_changes_between_members_as_percent_of_their_mean_size": 1.7}, "PBEsol against r²SCAN": {"on_each_member's_sign": {"agree": 2, "disagree": 0}, "on_each_pair's_order": {"agree": 1, "disagree": 0}, "mean_difference": 0.015, "mean_absolute_difference_as_percent_of_the_mean_size": 0.0, "mean_absolute_difference_in_changes_between_members_as_percent_of_their_mean_size": 5.1}}}, {"quantity": "shift from the substrate's own line, of a surface atom that the species has changed, in eV", "methods_and_checks": ["Plane-wave PAW DFT in VASP 6.6.1, as the difference of total energies with and without a core hole, corrected on a surface for the hole's periodic images. Each functional takes the same structure, which r²SCAN+rVV10 in our DFT code relaxed, mostly from a learned potential's proposal. Each element's binding energies are tied to one measured line, so the functionals' agreement on their size shows little, and it's their changes between members that test them. The runs have a frozen core, and on our test molecules r²SCAN's 2p shifts of Al, Si, P and S were on average 6 to 7% larger than all-electron PySCF's, by up to 0.6 eV, and some metals' were off by as large a share or more. A small shift whose initial- and final-state parts nearly cancel can be off by a larger one. A member with unlike atoms of an element gives the sort that its note names. Unless the quantity names an element, that atom can be of another element from one member to the next, as the one that binds comes first. Outside metals each face has its own zero, its vacuum level, so a change of binding energy between faces includes that of their potentials, and spectra wouldn't show it as it stands. Members can differ in their site and coverage, and their own records have the known errors."], "members": [{"member": "BF3", "note": "1s of surface N bonded to 2 H and Si, and to B of the species; its sort is unchecked against measurements", "r²SCAN": 3.16, "HSE06": 3.21, "PBEsol": 2.96}, {"member": "ClF3", "note": "1s of surface N bonded to 2 H and Si, and to Cl of the species; its sort is unchecked against measurements", "r²SCAN": 3.09, "HSE06": 3.1, "PBEsol": 2.93}], "agreement": {"margin": 0.1, "all methods": {"on_each_member's_sign": {"agree": 2, "disagree": 0}, "on_each_pair's_order": {"agree": 0, "disagree": 0, "too_close_to_tell": 1}}, "HSE06 against r²SCAN": {"on_each_member's_sign": {"agree": 2, "disagree": 0}, "on_each_pair's_order": {"agree": 0, "disagree": 0, "too_close_to_tell": 1}, "mean_difference": 0.03, "mean_absolute_difference_as_percent_of_the_mean_size": 1.0, "mean_absolute_difference_in_changes_between_members_as_percent_of_their_mean_size": null}, "PBEsol against r²SCAN": {"on_each_member's_sign": {"agree": 2, "disagree": 0}, "on_each_pair's_order": {"agree": 0, "disagree": 0, "too_close_to_tell": 1}, "mean_difference": -0.18, "mean_absolute_difference_as_percent_of_the_mean_size": 5.8, "mean_absolute_difference_in_changes_between_members_as_percent_of_their_mean_size": null}}}]}